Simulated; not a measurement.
{"property": "core-level binding energies and their shifts (XPS)", "surface": "dried amorphous SiO₂, with strained, exposed Si and 1.4 free OH per nm²", "species": "F2 (fluorine), after a reaction on the surface. It is split into 2 × F (bonded to the surface's Si). Within the adsorbate 1 F–F bond opened. Within the slab 2 Si–O bonds opened and 1 O–O bond formed.", "structure_from": "r²SCAN+rVV10 in our DFT code relaxed it, after a search with a learned potential. That search was for the whole adsorbate and met this product on the way, so other products may lie lower, and the barrier to it wasn't calculated. In that functional it lies at -6.23 eV from the clean slab and the free adsorbate.", "series": ["Core levels of the products of the adsorption of fluorinating gases on dried amorphous SiO₂, with strained, exposed Si and 1.4 free OH per nm², changing the gas", "Core levels of the products of the adsorption of F2 on amorphous SiO₂, changing how the surface is ended"], "slab": "The slab was cut from a glass that the learned potential PET-MAD-S 1.6 quenched from the melt, and that r²SCAN+rVV10 relaxed to zero stress. Its lower part is held, and the cut bonds there are capped with H or OH. That potential chose which silanols to condense, and annealed the top, and r²SCAN+rVV10 then chose among several forms. Here its cell has 58 O, 29 Si, 8 H and 2 F in all, on 1.45 nm², which makes 0.69 of the added species per nm². This is one patch of 1.5 nm² of one glass, whose sites differ from each other and from other patches'. It has strained small rings, and hollows about 5 Å deep. Its two silanols are a vicinal pair, with no hydrogen bond. One top Si is strongly flattened, and may be unusually reactive. The clean face is metastable, as a rearranged form of a slab of 95 atoms lies about 2.4 eV lower in r²SCAN+rVV10.", "definition": "A binding energy is the energy that takes one electron out of that atom's core shell, with the other electrons relaxed and the nuclei held, as in the main line of an X-ray photoelectron spectrum (XPS). It counts from the clean face's vacuum level, with the substrate's own lines held where they are on the clean face, as spectra are aligned in practice. A measured spectrum counts from the sample's Fermi level, and so lies several eV lower, so it's the distances between the lines here, the substrate's included, that compare with one. A shift is this line less the other, so that a positive one is a higher binding energy. Its initial-state part is the change in the depth of the shell's Kohn–Sham level without a hole, and its final-state part is the rest, which is negative where the hole is better screened. Satellites, multiplets and vibrations are left out.", "method": "Plane-wave PAW DFT in VASP 6.6.1, in r²SCAN, HSE06 and PBEsol, all on that one structure, with a cutoff of 450 eV, real-space projectors, Gaussian smearing of 0.05 eV, the Γ point, and the Coulomb kernel cut off across the vacuum. The PAW files are O, Si_GW, H and F. Each energy is the difference of two self-consistent total energies, with and without the hole (ΔSCF). The hole is spherical and has no spin, and the rest of the core is frozen. The runs have no spin. The electron leaves the slab. Our own classical correction turns the thin slab, with a hole in every cell, into a thick solid with one hole. It treats the hole as a charge in a layered dielectric (after Komsa and Pasquarello, Phys. Rev. Lett. 110, 095505, 2013), whose permittivity is the slab's own answer to a field in r²SCAN. With a hole the bands' fillings are held, with few or no empty bands, so VASP's warnings of too few bands and of their order are expected. The energy is minimised until a step gains under 3 meV, or for at most 16 steps (twice, if those still gain over 30), in PBEsol from the ground state's orbitals, and then in each other functional from the last one's. That aims at the state which grows out of the ground state, though where the hole pulls an empty level down, electrons can drift into it. Charges are Bader's, from critic2, and count the hole's own. They're only a rough guide to a shift, since a hole makes its atom's basin swell, and the border between two atoms of one element moves easily. So a species' gain of Bader electrons overstates what the hole draws from the slab, most of all where its atom is bonded to the surface. A bond here is a distance within about 0.4 Å of the sum of two covalent radii.", "scale": "The calculation gives only differences, so each functional is made to match one measured line of each element, which no shift depends on: F 1s at 694.31 eV in HF gas (as given by Beach, 1985); Si 2p3/2 at 107.1 eV in SiH4 gas (our estimate from the 107.3 eV that Ozaki et al., 2016 give for Si 2p, which we take for the doublet's centre); O 1s at 539.9 eV in H2O gas (as given by Ozaki et al., 2016).", "known_errors": "Our lab check was on OH, water and small molecules on oxides, half of them on TiO₂. r²SCAN missed 14 measured shifts between two lines of one element in one sample by 0.30 eV on average, or 11% of their mean size (HSE06 by 0.31 eV and PBEsol by 0.29 eV), and by 1.1 at most, and had the right sign in 14 of the 14 of 0.2 eV or more. It missed 4 distances between lines of unlike elements by 0.34 eV on average, or 0.16% (HSE06 by 0.26 eV and PBEsol by 0.53 eV), and by 0.5 at most. That met our own marks. It had no case like this one, with such a species on this sort of substrate, so these values' errors may be larger. On the molecules by which we chose the PAW files, r²SCAN's shifts differed on average from those of all-electron PySCF, whose whole core relaxes, by 0.03 eV for F (3%; 8 molecules; 0.01 eV in the final-state part alone), 0.18 eV for Si (7%; 6 molecules; 0.11 eV in the final-state part alone) and 0.03 eV for O (2%; 8 molecules; 0.05 eV in the final-state part alone). In tests on a few insulators and semiconductors, a line moved by 0.03 eV on average and 0.16 at most with the holes twice as far apart, at the same coverage (21 holes, in PBEsol); by 0.03 eV on average and 0.10 at most with a thicker slab (9 holes, in PBEsol); by 0.01 eV on average and 0.08 at most with a finer k-mesh (15 holes, in PBEsol); by 0.03 eV on average and 0.13 at most with a cutoff of 600 eV and exact projectors (9 holes, in r²SCAN). Between our thin slabs of one compound, the distance of the substrate's own lines from each other varies by up to about 0.4 eV (0.7 in SrTiO₃). No shift of a surface species from a free molecule was checked against measurements, and such a one also has the error of the face's vacuum level. The lines are for this coverage, and include the field of the species in the other cells. In three PBEsol tests outside metals, a quarter of the coverage moved a line by 0.14 to 0.37 eV, or 14 to 27% of the species' change to the vacuum level. A line also depends on its structure: bonds 0.02 Å shorter moved one molecule's Hf 4f by 0.22 eV.", "substrate": {"about": "Its own lines are of a hole on one atom near the clean slab's middle, which is only 5 Å under its outermost atoms, moved by their initial-state shifts to the mean of that element's atoms there.", "binding_energy_eV": {"Si 2p3/2": {"r²SCAN": 108.81, "HSE06": 108.85, "PBEsol": 108.57}, "O 1s": {"r²SCAN": 538.17, "HSE06": 538.16, "PBEsol": 538.18}}, "standard_deviation_of_those_atoms'_levels_in_r²SCAN_eV": {"Si": 0.18, "O": 0.16}, "electronic_permittivity_in_the_slab's_middle_in_r²SCAN": 2.3, "change_of_the_vacuum_level_from_the_clean_face's_in_r²SCAN_eV": 0.34}, "lines": [{"line": "F 1s", "atom": "F1", "which_is": "F, bonded to Si of the surface", "atoms_like_it_with_itself": 1, "bond_lengths_ang": {"surface Si": [1.57]}, "height_over_the_clean_face's_outermost_heavy_atom_ang": 0.0, "binding_energy_eV": {"r²SCAN": 692.29, "HSE06": 692.26, "PBEsol": 692.26}, "shifts": [{"from": "free F2's F bonded to F", "eV": {"r²SCAN": -4.46, "HSE06": -4.47, "PBEsol": -4.58}, "initial-state_part_in_r²SCAN_eV": -3.09, "final-state_part_in_r²SCAN_eV": -1.37}], "in_r²SCAN": {"bader_charge_without_and_with_the_hole_e": [-0.83, 0.01], "species'_gain_of_bader_electrons_with_the_hole": 0.16, "correction_for_the_hole's_images_already_included_eV": 2.26}}, {"line": "F 1s", "atom": "F2", "which_is": "F, bonded to Si of the surface", "atoms_like_it_with_itself": 1, "bond_lengths_ang": {"surface Si": [1.57]}, "height_over_the_clean_face's_outermost_heavy_atom_ang": -0.6, "binding_energy_eV": {"r²SCAN": 692.81, "HSE06": 692.79, "PBEsol": 692.75}, "shifts": [{"from": "free F2's F bonded to F", "eV": {"r²SCAN": -3.93, "HSE06": -3.95, "PBEsol": -4.1}, "initial-state_part_in_r²SCAN_eV": -2.56, "final-state_part_in_r²SCAN_eV": -1.37}], "in_r²SCAN": {"bader_charge_without_and_with_the_hole_e": [-0.83, 0.01], "species'_gain_of_bader_electrons_with_the_hole": 0.16, "correction_for_the_hole's_images_already_included_eV": 2.23}}, {"line": "Si 2p3/2", "atom": "Si3", "which_is": "surface Si bonded to 3 O, and to F of the species", "atoms_like_it_with_itself": 1, "bond_lengths_ang": {"O": [1.61, 1.61, 1.66], "species F": [1.57]}, "height_over_the_clean_face's_outermost_heavy_atom_ang": -1.2, "binding_energy_eV": {"r²SCAN": 109.22, "HSE06": 109.31, "PBEsol": 108.98}, "shifts": [{"from": "the substrate's own line", "eV": {"r²SCAN": 0.41, "HSE06": 0.46, "PBEsol": 0.41}, "initial-state_part_in_r²SCAN_eV": 0.09, "final-state_part_in_r²SCAN_eV": 0.32}], "in_r²SCAN": {"bader_charge_without_and_with_the_hole_e": [3.22, 3.48], "correction_for_the_hole's_images_already_included_eV": 2.18}}, {"line": "Si 2p3/2", "atom": "Si4", "which_is": "surface Si bonded to 3 O, and to F of the species", "atoms_like_it_with_itself": 1, "bond_lengths_ang": {"O": [1.63, 1.64, 1.66], "species F": [1.57]}, "height_over_the_clean_face's_outermost_heavy_atom_ang": -1.5, "binding_energy_eV": {"r²SCAN": 109.55, "HSE06": 109.63, "PBEsol": 109.29}, "shifts": [{"from": "the substrate's own line", "eV": {"r²SCAN": 0.74, "HSE06": 0.78, "PBEsol": 0.72}, "initial-state_part_in_r²SCAN_eV": 0.45, "final-state_part_in_r²SCAN_eV": 0.29}], "in_r²SCAN": {"bader_charge_without_and_with_the_hole_e": [3.24, 3.51], "correction_for_the_hole's_images_already_included_eV": 2.14}}, {"line": "O 1s", "atom": "O5", "which_is": "surface O bonded to O and Si", "atoms_like_it_with_itself": 2, "bond_lengths_ang": {"O": [1.48], "Si": [1.66]}, "height_over_the_clean_face's_outermost_heavy_atom_ang": -0.7, "doubt": "Its energy was slow to settle, probably as electrons drifted into a level that the hole pulls down. So every functional's value may include some or all of that transfer, and a measured line may be split, or lie higher. ", "binding_energy_eV": {"r²SCAN": 539.39, "HSE06": 539.54, "PBEsol": 539.4}, "shifts": [{"from": "the substrate's own line", "eV": {"r²SCAN": 1.23, "HSE06": 1.38, "PBEsol": 1.23}, "initial-state_part_in_r²SCAN_eV": 1.55, "final-state_part_in_r²SCAN_eV": -0.32}], "in_r²SCAN": {"bader_charge_without_and_with_the_hole_e": [-0.8, -0.44], "correction_for_the_hole's_images_already_included_eV": 2.19}}], "agreement_of_the_functionals": {"shifts_whose_sign_they_agree_on": 5, "shifts_whose_sign_they_disagree_on": 0, "their_mean_span": "0.11 eV, or 5% of the shifts' mean size"}, "clean_face's_top_atoms'_binding_energies_in_r²SCAN_eV": ["O bonded to H and Si, 0.3 Å deep: 538.64", "Si bonded to 4 O, 1.1 Å deep: 109.34", "O bonded to 2 Si, 1.6 Å deep: 537.91"], "structure": {"about": "In Å, with z along the outward normal. The atoms with lines are numbered, and the rest of the species and the slab's nearest atoms follow.", "cell_ang": [[12.048, 0.0, 0.0], [-0.184, 12.041, 0.0], [0.0, 0.0, 21.0]], "atoms": ["F1 0.00 0.00 0.00", "F2 -4.38 3.72 -0.56", "Si3 -3.07 3.15 -1.20", "Si4 -0.40 -0.37 -1.48", "O5 -2.72 1.63 -0.64", "O -3.93 0.86 -1.01", "O -3.31 3.08 -2.79", "O -1.83 4.11 -0.80", "O 0.60 -1.56 -1.96", "O -0.02 0.96 -2.36", "O -1.98 -0.86 -1.35", "Si -3.59 -0.68 -1.57", "H -3.59 6.40 -0.36", "O -1.42 -1.67 -3.86", "Si -1.62 5.70 -1.17", "Si -2.50 2.35 -3.99", "Si 1.75 -1.89 -3.07", "Si 0.27 1.78 -3.74", "O -2.33 0.77 -3.78", "O -1.84 5.76 -2.78", "O -2.66 6.63 -0.36", "O -0.95 2.86 -3.99", "O 2.62 -0.55 -3.34", "Si -2.68 -0.73 -4.20"]}, "run_times": ["the ground state of a slab in VASP, in PBEsol and then r²SCAN and then HSE06, with its answer to a field (97 atoms): 865 s on 16 vCPUs (AMD EPYC).", "a core hole of a slab in VASP, in PBEsol and then r²SCAN and then HSE06, 5 runs (97 atoms): 334 to 796 s each on 16 vCPUs (AMD EPYC, Intel Xeon)."]}